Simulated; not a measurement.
{"material": "amorphous Nb₁O₁.₈₂N₀.₄₅ on 4H-SiC", "family": "amorphous insulators on GaN and silicon carbide", "design": {"channel": "4H-SiC", "host": "Nb", "guest": null, "share": 0.4, "nitrogen": 0.2}, "what": "one periodic stack of amorphous Nb₁O₁.₈₂N₀.₄₅ and 4H-SiC(0001), with two interfaces", "formula": "Nb29C120H24N15O62Si120", "method": "Quenched from the melt with the learned potential PET-MAD, and partly relaxed in r²SCAN with the channel's inner planes held. The barriers use this stack's line-up, HSE06 edges for the channel, and dielectric-dependent PBE0 edges for the vibrating glass. The channel is two mirrored halves, whose backs are capped with hydrogen and face each other across a gap.", "check_against_measurements": {"summary": "Barriers for holes were compared with 18 photoemission values from three groups, mostly of simple oxides on GaN. A change of insulator within one group's values was 0.63 eV off, against 1.03 eV for predicting no change, but among the metal oxides alone it was hardly better than predicting no change. Barriers for electrons failed the same check (1.6 eV off, no better than no change), and oxynitrides, the interface's own dipole and the other properties are unchecked.", "properties": {"barrier for holes": {"bar": "missed, with an error in a change of 0.63 eV, where 0.5 was allowed and predicting no change gives 1.03", "least_change_taken_as_resolved": "0.65 eV"}}, "failed": {"barrier for electrons": "an error in a change of 1.63 eV, against a bar of 0.50 and 1.60 for predicting no change"}}, "known_limit": "Against 12 measured cases on GaN and SiC, ten of this method's conduction edges were within about 0.8 eV, as often high as low. MgO's was about 3 eV too low, and that of an oxide of Al and Ti 1.5 eV too high. So a change in the barrier for electrons between insulators was no better than predicting none.", "caveats": ["By our own rule, a cell is partly crystallised if its cations' strongest Bragg peak is over half a perfect crystal's. Glassy ones have 0.15 to 0.4 of it, and some lie between.", "The hybrid's gaps of these glasses can miss those of real films by about 2 eV either way. Silica's is 9.9 eV against a measured 8.9 (Afanas'ev and Stesmans, 2000), and MgO's barriers on GaN are 2.3 eV for holes and 0.1 for electrons, against a measured 1.2 and 2.8 (Supardan and colleagues, 2019)."], "quench_ps": 13.8, "partly_crystallised": false, "strongest_bragg_peak_of_the_cations": 0.274, "barriers_ev": {"electrons": -0.824, "holes": 1.429}, "r2scan_gap_at_one_k_point_ev": 1.004, "largest_force_left_ev_angstrom": 0.444, "structure_from_learned_potential": {"lattice_angstrom": [[9.228, 5.328, 0.0], [-9.228, 5.328, 0.0], [0.0, 0.0, 47.907]], "sites_fractional": [["Si", 0.0011, 0.5011, 0.5717], ["Si", 0.1673, 0.8368, 0.572], ["Si", 0.0009, 0.0027, 0.5752], ["Si", 0.1672, 0.3366, 0.5717], ["Si", 0.3344, 0.6701, 0.5717], ["Si", 0.3382, 0.1768, 0.5729], ["Si", 0.502, 0.505, 0.5706], ["Si", 0.6633, 0.8321, 0.5705], ["Si", 0.5002, 0.0018, 0.5725], ["Si", 0.6658, 0.337, 0.5726], ["Si", 0.838, 0.6705, 0.5714], ["Si", 0.8283, 0.164, 0.5738], ["C", 0.167, 0.6683, 0.5587], ["C", 0.3346, 0.0052, 0.5599], ["C", 0.1667, 0.1685, 0.5601], ["C", 0.3345, 0.5036, 0.5585], ["C", 0.4991, 0.8355, 0.558], ["C", 0.5021, 0.3389, 0.558], ["C", 0.6701, 0.669, 0.5585], ["C", 0.8333, 0.0007, 0.5601], ["C", 0.6663, 0.1692, 0.5597], ["C", 0.8351, 0.5018, 0.5592], ["C", 0.0018, 0.8383, 0.5592], ["C", 0.9966, 0.3318, 0.5598], ["Si", 0.1667, 0.6669, 0.5195], ["Si", 0.3336, 0.0012, 0.5201], ["Si", 0.1664, 0.1664, 0.5203], ["Si", 0.3334, 0.5004, 0.5193], ["Si", 0.4995, 0.8339, 0.5192], ["Si", 0.5002, 0.334, 0.5193], ["Si", 0.6674, 0.6669, 0.5191], ["Si", 0.8339, 0.0005, 0.5201], ["Si", 0.6666, 0.167, 0.52], ["Si", 0.8336, 0.5001, 0.5196], ["Si", 0.0005, 0.8348, 0.5198], ["Si", 0.9987, 0.3326, 0.5199], ["C", 0.1667, 0.5, 0.5064], ["C", 0.3333, 0.8333, 0.5064], ["C", 0.1667, 1.0, 0.5064], ["C", 0.3333, 0.3333, 0.5064], ["C", 0.5, 0.6667, 0.5064], ["C", 0.5, 0.1667, 0.5064], ["C", 0.6667, 0.5, 0.5064], ["C", 0.8333, 0.8333, 0.5064], ["C", 0.6667, 1.0, 0.5064], ["C", 0.8333, 0.3333, 0.5064], ["C", 0.0, 0.6667, 0.5064], ["C", 0.0, 0.1667, 0.5064], ["Si", 0.1667, 0.5, 0.4669], ["Si", 0.3333, 0.8333, 0.4669], ["Si", 0.1667, 1.0, 0.4669], ["Si", 0.3333, 0.3333, 0.4669], ["Si", 0.5, 0.6667, 0.4669], ["Si", 0.5, 0.1667, 0.4669], ["Si", 0.6667, 0.5, 0.4669], ["Si", 0.8333, 0.8333, 0.4669], ["Si", 0.6667, 1.0, 0.4669], ["Si", 0.8333, 0.3333, 0.4669], ["Si", 0.0, 0.6667, 0.4669], ["Si", 0.0, 0.1667, 0.4669], ["C", 0.1667, 0.6667, 0.4538], ["C", 0.3333, 0.0, 0.4538], ["C", 0.1667, 0.1667, 0.4538], ["C", 0.3333, 0.5, 0.4538], ["C", 0.5, 0.8333, 0.4538], ["C", 0.5, 0.3333, 0.4538], ["C", 0.6667, 0.6667, 0.4538], ["C", 0.8333, 0.0, 0.4538], ["C", 0.6667, 0.1667, 0.4538], ["C", 0.8333, 0.5, 0.4538], ["C", 0.0, 0.8333, 0.4538], ["C", 0.0, 0.3333, 0.4538], ["Si", 0.1667, 0.6667, 0.4143], ["Si", 0.3333, 0.0, 0.4143], ["Si", 0.1667, 0.1667, 0.4143], ["Si", 0.3333, 0.5, 0.4143], ["Si", 0.5, 0.8333, 0.4143], ["Si", 0.5, 0.3333, 0.4143], ["Si", 0.6667, 0.6667, 0.4143], ["Si", 0.8333, 0.0, 0.4143], ["Si", 0.6667, 0.1667, 0.4143], ["Si", 0.8333, 0.5, 0.4143], ["Si", 0.0, 0.8333, 0.4143], ["Si", 0.0, 0.3333, 0.4143], ["C", 1.0, 0.5, 0.4013], ["C", 0.1667, 0.8333, 0.4013], ["C", 0.0, 0.0, 0.4013], ["C", 0.1667, 0.3333, 0.4013], ["C", 0.3333, 0.6667, 0.4013], ["C", 0.3333, 0.1667, 0.4013], ["C", 0.5, 0.5, 0.4013], ["C", 0.6667, 0.8333, 0.4013], ["C", 0.5, 1.0, 0.4013], ["C", 0.6667, 0.3333, 0.4013], ["C", 0.8333, 0.6667, 0.4013], ["C", 0.8333, 0.1667, 0.4013], ["Si", 1.0, 0.5, 0.3618], ["Si", 0.1667, 0.8333, 0.3618], ["Si", 0.0, 0.0, 0.3618], ["Si", 0.1667, 0.3333, 0.3618], ["Si", 0.3333, 0.6667, 0.3618], ["Si", 0.3333, 0.1667, 0.3618], ["Si", 0.5, 0.5, 0.3618], ["Si", 0.6667, 0.8333, 0.3618], ["Si", 0.5, 1.0, 0.3618], ["Si", 0.6667, 0.3333, 0.3618], ["Si", 0.8333, 0.6667, 0.3618], ["Si", 0.8333, 0.1667, 0.3618], ["C", 0.1667, 0.6667, 0.3486], ["C", 0.3333, 0.0, 0.3486], ["C", 0.1667, 0.1667, 0.3486], ["C", 0.3333, 0.5, 0.3486], ["C", 0.5, 0.8333, 0.3486], ["C", 0.5, 0.3333, 0.3486], ["C", 0.6667, 0.6667, 0.3486], ["C", 0.8333, 0.0, 0.3486], ["C", 0.6667, 0.1667, 0.3486], ["C", 0.8333, 0.5, 0.3486], ["C", 0.0, 0.8333, 0.3486], ["C", 0.0, 0.3333, 0.3486], ["H", 0.1667, 0.6667, 0.3263], ["H", 0.3333, 0.0, 0.3263], ["H", 0.1667, 0.1667, 0.3263], ["H", 0.3333, 0.5, 0.3263], ["H", 0.5, 0.8333, 0.3263], ["H", 0.5, 0.3333, 0.3263], ["H", 0.6667, 0.6667, 0.3263], ["H", 0.8333, 0.0, 0.3263], ["H", 0.6667, 0.1667, 0.3263], ["H", 0.8333, 0.5, 0.3263], ["H", 0.0, 0.8333, 0.3263], ["H", 0.0, 0.3333, 0.3263], ["Si", 0.9994, 0.5026, 0.9995], ["Si", 0.1652, 0.8371, 0.9998], ["Si", 0.9994, 0.0029, 0.0006], ["Si", 0.1648, 0.3368, 0.0001], ["Si", 0.3294, 0.6698, 0.9993], ["Si", 0.3327, 0.1721, 0.9987], ["Si", 0.4996, 0.5007, 0.9994], ["Si", 0.665, 0.8416, 0.9999], ["Si", 0.4959, 0.9998, 0.0006], ["Si", 0.6638, 0.322, 0.9963], ["Si", 0.8278, 0.6716, 0.9983], ["Si", 0.8359, 0.1701, 0.002], ["C", 0.1648, 0.6703, 0.0131], ["C", 0.3315, 0.0042, 0.0127], ["C", 0.1662, 0.1702, 0.0129], ["C", 0.3325, 0.5034, 0.0124], ["C", 0.4952, 0.8334, 0.0132], ["C", 0.5013, 0.3337, 0.012], ["C", 0.6634, 0.6707, 0.0126], ["C", 0.8348, 0.0028, 0.0141], ["C", 0.665, 0.1625, 0.0138], ["C", 0.8289, 0.5005, 0.0102], ["C", 0.9979, 0.8342, 0.0127], ["C", 0.0004, 0.3376, 0.0139], ["Si", 0.1664, 0.6674, 0.0524], ["Si", 0.3333, 0.0012, 0.0523], ["Si", 0.1668, 0.1675, 0.0524], ["Si", 0.3334, 0.5009, 0.0521], ["Si", 0.4991, 0.833, 0.0525], ["Si", 0.5007, 0.3331, 0.0516], ["Si", 0.6661, 0.6672, 0.0521], ["Si", 0.8336, 0.0003, 0.0529], ["Si", 0.666, 0.166, 0.0526], ["Si", 0.8318, 0.4999, 0.0511], ["Si", 0.9994, 0.8329, 0.0523], ["Si", 0.0003, 0.3342, 0.0528], ["C", 0.1667, 0.5, 0.0656], ["C", 0.3333, 0.8333, 0.0656], ["C", 0.1667, 1.0, 0.0656], ["C", 0.3333, 0.3333, 0.0656], ["C", 0.5, 0.6667, 0.0656], ["C", 0.5, 0.1667, 0.0656], ["C", 0.6667, 0.5, 0.0656], ["C", 0.8333, 0.8333, 0.0656], ["C", 0.6667, 1.0, 0.0656], ["C", 0.8333, 0.3333, 0.0656], ["C", 0.0, 0.6667, 0.0656], ["C", 0.0, 0.1667, 0.0656], ["Si", 0.1667, 0.5, 0.1051], ["Si", 0.3333, 0.8333, 0.1051], ["Si", 0.1667, 1.0, 0.1051], ["Si", 0.3333, 0.3333, 0.1051], ["Si", 0.5, 0.6667, 0.1051], ["Si", 0.5, 0.1667, 0.1051], ["Si", 0.6667, 0.5, 0.1051], ["Si", 0.8333, 0.8333, 0.1051], ["Si", 0.6667, 1.0, 0.1051], ["Si", 0.8333, 0.3333, 0.1051], ["Si", 0.0, 0.6667, 0.1051], ["Si", 0.0, 0.1667, 0.1051], ["C", 0.1667, 0.6667, 0.1183], ["C", 0.3333, 0.0, 0.1183], ["C", 0.1667, 0.1667, 0.1183], ["C", 0.3333, 0.5, 0.1183], ["C", 0.5, 0.8333, 0.1183], ["C", 0.5, 0.3333, 0.1183], ["C", 0.6667, 0.6667, 0.1183], ["C", 0.8333, 0.0, 0.1183], ["C", 0.6667, 0.1667, 0.1183], ["C", 0.8333, 0.5, 0.1183], ["C", 0.0, 0.8333, 0.1183], ["C", 0.0, 0.3333, 0.1183], ["Si", 0.1667, 0.6667, 0.1577], ["Si", 0.3333, 0.0, 0.1577], ["Si", 0.1667, 0.1667, 0.1577], ["Si", 0.3333, 0.5, 0.1577], ["Si", 0.5, 0.8333, 0.1577], ["Si", 0.5, 0.3333, 0.1577], ["Si", 0.6667, 0.6667, 0.1577], ["Si", 0.8333, 0.0, 0.1577], ["Si", 0.6667, 0.1667, 0.1577], ["Si", 0.8333, 0.5, 0.1577], ["Si", 0.0, 0.8333, 0.1577], ["Si", 0.0, 0.3333, 0.1577], ["C", 1.0, 0.5, 0.1707], ["C", 0.1667, 0.8333, 0.1707], ["C", 0.0, 0.0, 0.1707], ["C", 0.1667, 0.3333, 0.1707], ["C", 0.3333, 0.6667, 0.1707], ["C", 0.3333, 0.1667, 0.1707], ["C", 0.5, 0.5, 0.1707], ["C", 0.6667, 0.8333, 0.1707], ["C", 0.5, 1.0, 0.1707], ["C", 0.6667, 0.3333, 0.1707], ["C", 0.8333, 0.6667, 0.1707], ["C", 0.8333, 0.1667, 0.1707], ["Si", 1.0, 0.5, 0.2102], ["Si", 0.1667, 0.8333, 0.2102], ["Si", 0.0, 0.0, 0.2102], ["Si", 0.1667, 0.3333, 0.2102], ["Si", 0.3333, 0.6667, 0.2102], ["Si", 0.3333, 0.1667, 0.2102], ["Si", 0.5, 0.5, 0.2102], ["Si", 0.6667, 0.8333, 0.2102], ["Si", 0.5, 1.0, 0.2102], ["Si", 0.6667, 0.3333, 0.2102], ["Si", 0.8333, 0.6667, 0.2102], ["Si", 0.8333, 0.1667, 0.2102], ["C", 0.1667, 0.6667, 0.2234], ["C", 0.3333, 0.0, 0.2234], ["C", 0.1667, 0.1667, 0.2234], ["C", 0.3333, 0.5, 0.2234], ["C", 0.5, 0.8333, 0.2234], ["C", 0.5, 0.3333, 0.2234], ["C", 0.6667, 0.6667, 0.2234], ["C", 0.8333, 0.0, 0.2234], ["C", 0.6667, 0.1667, 0.2234], ["C", 0.8333, 0.5, 0.2234], ["C", 0.0, 0.8333, 0.2234], ["C", 0.0, 0.3333, 0.2234], ["H", 0.1667, 0.6667, 0.2457], ["H", 0.3333, 0.0, 0.2457], ["H", 0.1667, 0.1667, 0.2457], ["H", 0.3333, 0.5, 0.2457], ["H", 0.5, 0.8333, 0.2457], ["H", 0.5, 0.3333, 0.2457], ["H", 0.6667, 0.6667, 0.2457], ["H", 0.8333, 0.0, 0.2457], ["H", 0.6667, 0.1667, 0.2457], ["H", 0.8333, 0.5, 0.2457], ["H", 0.0, 0.8333, 0.2457], ["H", 0.0, 0.3333, 0.2457], ["Nb", 0.3246, 0.0046, 0.7823], ["O", 0.8565, 0.6701, 0.6057], ["O", 0.5867, 0.2458, 0.8463], ["N", 0.169, 0.8265, 0.6078], ["O", 0.1328, 0.8418, 0.7844], ["Nb", 0.6646, 0.0121, 0.6359], ["O", 0.4875, 0.8806, 0.9164], ["O", 0.1776, 0.8549, 0.9653], ["O", 0.3127, 0.4888, 0.9214], ["Nb", 0.9868, 0.6516, 0.6311], ["O", 0.202, 0.187, 0.9188], ["O", 0.4087, 0.3925, 0.8444], ["O", 0.5251, 0.1571, 0.7715], ["O", 0.8423, 0.9097, 0.7536], ["Nb", 0.3277, 0.8531, 0.6306], ["O", 0.0161, 0.3974, 0.9116], ["O", 0.6243, 0.4154, 0.7217], ["O", 0.2787, 0.9657, 0.9185], ["O", 0.3549, 0.5244, 0.6509], ["O", 0.3346, 0.9877, 0.6588], ["N", 0.7444, 0.8858, 0.6512], ["O", 0.0561, 0.0886, 0.6758], ["N", 0.6511, 0.3494, 0.608], ["Nb", 0.9481, 0.949, 0.6477], ["O", 0.6262, 0.1048, 0.6627], ["O", 0.8446, 0.1777, 0.9675], ["O", 0.5012, 0.3761, 0.9094], ["O", 0.0093, 0.5078, 0.6068], ["O", 0.8403, 0.5406, 0.9106], ["Nb", 0.8502, 0.7123, 0.8404], ["Nb", 0.2084, 0.2937, 0.6782], ["Nb", 0.382, 0.3643, 0.9346], ["O", 0.1655, 0.3473, 0.9657], ["Nb", 0.4279, 0.9014, 0.7249], ["O", 0.6574, 0.7332, 0.9124], ["Nb", 0.1454, 0.0181, 0.9365], ["O", 0.6065, 0.3354, 0.6672], ["O", 0.3512, 0.1997, 0.7087], ["Nb", 0.4805, 0.2996, 0.823], ["N", 0.4883, 0.3717, 0.7829], ["Nb", 0.6943, 0.2021, 0.8741], ["N", 0.4952, 0.9838, 0.6085], ["Nb", 0.4762, 0.2476, 0.7417], ["O", 0.7169, 0.7545, 0.8599], ["O", 0.6215, 0.5698, 0.6542], ["Nb", 0.7897, 0.8325, 0.9405], ["O", 0.1668, 0.3549, 0.6052], ["Nb", 0.7313, 0.5304, 0.6893], ["N", 0.509, 0.1022, 0.7171], ["Nb", 0.6955, 0.7909, 0.7274], ["Nb", 0.5185, 0.6105, 0.8456], ["O", 0.4854, 0.9843, 0.9654], ["N", 0.5167, 0.6535, 0.8081], ["O", 0.3855, 0.8782, 0.763], ["O", 0.775, 0.0101, 0.9197], ["Nb", 0.1466, 0.4802, 0.9391], ["Nb", 0.5483, 0.6847, 0.6368], ["O", 0.6555, 0.274, 0.9644], ["Nb", 0.6059, 0.8527, 0.8876], ["O", 0.8091, 0.6434, 0.7702], ["O", 0.3598, 0.2143, 0.6062], ["Nb", 0.0635, 0.7767, 0.7015], ["Nb", 0.6821, 0.0778, 0.9445], ["O", 0.5617, 0.6352, 0.7486], ["O", 0.9213, 0.5837, 0.7065], ["O", 0.8035, 0.1425, 0.6081], ["O", 0.9754, 0.8988, 0.9179], ["O", 0.495, 0.4895, 0.9656], ["N", 0.6818, 0.0282, 0.8652], ["O", 0.3175, 0.1758, 0.9644], ["O", 0.0409, 0.8604, 0.7331], ["N", 0.9769, 0.6813, 0.8599], ["O", 0.6561, 0.1774, 0.9125], ["N", 0.2474, 0.802, 0.7062], ["O", 0.2431, 0.378, 0.7101], ["O", 0.9993, 0.0002, 0.9663], ["O", 0.1611, 0.6577, 0.6491], ["N", 0.7601, 0.715, 0.6999], ["O", 0.578, 0.8611, 0.7133], ["O", 0.5077, 0.5195, 0.6056], ["Nb", 0.5193, 0.3659, 0.6292], ["O", 0.0202, 0.8139, 0.6612], ["N", 0.0746, 0.3456, 0.6605], ["Nb", 0.1702, 0.4807, 0.6345], ["O", 0.6876, 0.5394, 0.8237], ["O", 0.4807, 0.8134, 0.6503], ["N", 0.9975, 0.9982, 0.6112], ["O", 0.9248, 0.8531, 0.811], ["Nb", 0.9729, 0.5465, 0.8904], ["Nb", 0.9549, 0.829, 0.7715], ["O", 0.3355, 0.1042, 0.8169], ["O", 0.6381, 0.8109, 0.6042], ["N", 0.6761, 0.8802, 0.9651], ["Nb", 0.3161, 0.8341, 0.9367], ["O", 0.0199, 0.5009, 0.966], ["O", 0.3357, 0.6725, 0.6062], ["O", 0.2741, 0.1038, 0.7584], ["N", 0.4497, 0.7121, 0.8659], ["O", 0.3544, 0.2542, 0.6587], ["Nb", 0.4529, 0.1542, 0.6799], ["O", 0.8728, 0.3707, 0.8672], ["Nb", 0.5991, 0.573, 0.7842], ["O", 0.1718, 0.6685, 0.917], ["O", 0.8169, 0.702, 0.9647], ["O", 0.8524, 0.5356, 0.6565], ["O", 0.3131, 0.678, 0.9645]]}, "structure_after_r2scan": {"lattice_angstrom": [[9.228, 5.328, 0.0], [-9.228, 5.328, 0.0], [0.0, 0.0, 47.907]], "sites_fractional": [["Si", 0.999, 0.4988, 0.5716], ["Si", 0.1654, 0.8328, 0.5721], ["Si", 0.9995, 1.0, 0.5744], ["Si", 0.1635, 0.3335, 0.5718], ["Si", 0.3316, 0.6663, 0.5718], ["Si", 0.3349, 0.1742, 0.5731], ["Si", 0.4971, 0.5, 0.5698], ["Si", 0.661, 0.8302, 0.5706], ["Si", 0.4967, 0.9984, 0.5725], ["Si", 0.663, 0.3342, 0.5729], ["Si", 0.8341, 0.6677, 0.5708], ["Si", 0.8256, 0.1607, 0.5736], ["C", 0.1652, 0.6655, 0.5587], ["C", 0.3318, 0.0029, 0.5601], ["C", 0.1649, 0.1671, 0.56], ["C", 0.3306, 0.5001, 0.5584], ["C", 0.4965, 0.8329, 0.5582], ["C", 0.4996, 0.3352, 0.558], ["C", 0.6664, 0.6663, 0.5586], ["C", 0.8313, 0.9982, 0.56], ["C", 0.6636, 0.1666, 0.56], ["C", 0.8323, 0.4991, 0.5593], ["C", 1.0, 0.835, 0.5592], ["C", 0.9937, 0.3293, 0.5598], ["Si", 0.1666, 0.6665, 0.5194], ["Si", 0.3331, 0.0008, 0.5201], ["Si", 0.1662, 0.1663, 0.5201], ["Si", 0.3326, 0.5, 0.5192], ["Si", 0.499, 0.8334, 0.5192], ["Si", 0.4999, 0.3333, 0.5192], ["Si", 0.667, 0.6667, 0.5191], ["Si", 0.8334, 1.0, 0.52], ["Si", 0.666, 0.1666, 0.52], ["Si", 0.833, 0.4994, 0.5196], ["Si", 0.0004, 0.8342, 0.5197], ["Si", 0.9981, 0.332, 0.5198], ["C", 0.1667, 0.5, 0.5064], ["C", 0.3333, 0.8333, 0.5064], ["C", 0.1667, 1.0, 0.5064], ["C", 0.3333, 0.3333, 0.5064], ["C", 0.5, 0.6667, 0.5064], ["C", 0.5, 0.1667, 0.5064], ["C", 0.6667, 0.5, 0.5064], ["C", 0.8333, 0.8333, 0.5064], ["C", 0.6667, 1.0, 0.5064], ["C", 0.8333, 0.3333, 0.5064], ["C", 0.0, 0.6667, 0.5064], ["C", 0.0, 0.1667, 0.5064], ["Si", 0.1667, 0.5, 0.4669], ["Si", 0.3333, 0.8333, 0.4669], ["Si", 0.1667, 1.0, 0.4669], ["Si", 0.3333, 0.3333, 0.4669], ["Si", 0.5, 0.6667, 0.4669], ["Si", 0.5, 0.1667, 0.4669], ["Si", 0.6667, 0.5, 0.4669], ["Si", 0.8333, 0.8333, 0.4669], ["Si", 0.6667, 1.0, 0.4669], ["Si", 0.8333, 0.3333, 0.4669], ["Si", 0.0, 0.6667, 0.4669], ["Si", 0.0, 0.1667, 0.4669], ["C", 0.1667, 0.6667, 0.4538], ["C", 0.3333, 0.0, 0.4538], ["C", 0.1667, 0.1667, 0.4538], ["C", 0.3333, 0.5, 0.4538], ["C", 0.5, 0.8333, 0.4538], ["C", 0.5, 0.3333, 0.4538], ["C", 0.6667, 0.6667, 0.4538], ["C", 0.8333, 0.0, 0.4538], ["C", 0.6667, 0.1667, 0.4538], ["C", 0.8333, 0.5, 0.4538], ["C", 0.0, 0.8333, 0.4538], ["C", 0.0, 0.3333, 0.4538], ["Si", 0.1667, 0.6667, 0.4143], ["Si", 0.3333, 0.0, 0.4143], ["Si", 0.1667, 0.1667, 0.4143], ["Si", 0.3333, 0.5, 0.4143], ["Si", 0.5, 0.8333, 0.4143], ["Si", 0.5, 0.3333, 0.4143], ["Si", 0.6667, 0.6667, 0.4143], ["Si", 0.8333, 0.0, 0.4143], ["Si", 0.6667, 0.1667, 0.4143], ["Si", 0.8333, 0.5, 0.4143], ["Si", 0.0, 0.8333, 0.4143], ["Si", 0.0, 0.3333, 0.4143], ["C", 1.0, 0.5, 0.4013], ["C", 0.1667, 0.8333, 0.4013], ["C", 0.0, 0.0, 0.4013], ["C", 0.1667, 0.3333, 0.4013], ["C", 0.3333, 0.6667, 0.4013], ["C", 0.3333, 0.1667, 0.4013], ["C", 0.5, 0.5, 0.4013], ["C", 0.6667, 0.8333, 0.4013], ["C", 0.5, 1.0, 0.4013], ["C", 0.6667, 0.3333, 0.4013], ["C", 0.8333, 0.6667, 0.4013], ["C", 0.8333, 0.1667, 0.4013], ["Si", 1.0, 0.5, 0.3618], ["Si", 0.1667, 0.8333, 0.3618], ["Si", 0.0, 0.0, 0.3618], ["Si", 0.1667, 0.3333, 0.3618], ["Si", 0.3333, 0.6667, 0.3618], ["Si", 0.3333, 0.1667, 0.3618], ["Si", 0.5, 0.5, 0.3618], ["Si", 0.6667, 0.8333, 0.3618], ["Si", 0.5, 1.0, 0.3618], ["Si", 0.6667, 0.3333, 0.3618], ["Si", 0.8333, 0.6667, 0.3618], ["Si", 0.8333, 0.1667, 0.3618], ["C", 0.1667, 0.6667, 0.3486], ["C", 0.3333, 0.0, 0.3486], ["C", 0.1667, 0.1667, 0.3486], ["C", 0.3333, 0.5, 0.3486], ["C", 0.5, 0.8333, 0.3486], ["C", 0.5, 0.3333, 0.3486], ["C", 0.6667, 0.6667, 0.3486], ["C", 0.8333, 0.0, 0.3486], ["C", 0.6667, 0.1667, 0.3486], ["C", 0.8333, 0.5, 0.3486], ["C", 0.0, 0.8333, 0.3486], ["C", 0.0, 0.3333, 0.3486], ["H", 0.1667, 0.6667, 0.3263], ["H", 0.3333, 0.0, 0.3263], ["H", 0.1667, 0.1667, 0.3263], ["H", 0.3333, 0.5, 0.3263], ["H", 0.5, 0.8333, 0.3263], ["H", 0.5, 0.3333, 0.3263], ["H", 0.6667, 0.6667, 0.3263], ["H", 0.8333, 0.0, 0.3263], ["H", 0.6667, 0.1667, 0.3263], ["H", 0.8333, 0.5, 0.3263], ["H", 0.0, 0.8333, 0.3263], ["H", 0.0, 0.3333, 0.3263], ["Si", 0.0004, 0.5002, 1.0], ["Si", 0.168, 0.8351, 0.0001], ["Si", 0.0012, 0.001, 0.0005], ["Si", 0.1654, 0.3328, 0.0012], ["Si", 0.331, 0.6676, 0.0002], ["Si", 0.335, 0.1708, 0.9997], ["Si", 0.5003, 0.499, 0.0001], ["Si", 0.6675, 0.8367, 0.9999], ["Si", 0.4999, 0.9998, 0.9998], ["Si", 0.661, 0.3274, 0.9968], ["Si", 0.8311, 0.6674, 0.9996], ["Si", 0.8339, 0.1686, 0.0019], ["C", 0.166, 0.6685, 0.0132], ["C", 0.3347, 0.0026, 0.0124], ["C", 0.1668, 0.167, 0.0132], ["C", 0.333, 0.5016, 0.0127], ["C", 0.4985, 0.8328, 0.0128], ["C", 0.4996, 0.3338, 0.0132], ["C", 0.6657, 0.6681, 0.0128], ["C", 0.8355, 0.0016, 0.0135], ["C", 0.6655, 0.1646, 0.0132], ["C", 0.8315, 0.4992, 0.0111], ["C", 0.0005, 0.8333, 0.0127], ["C", 0.9999, 0.3344, 0.0138], ["Si", 0.1663, 0.6671, 0.0525], ["Si", 0.3341, 0.0009, 0.0523], ["Si", 0.1667, 0.1668, 0.0526], ["Si", 0.3335, 0.5005, 0.0524], ["Si", 0.4998, 0.8331, 0.0524], ["Si", 0.5, 0.3331, 0.0522], ["Si", 0.6663, 0.6667, 0.0523], ["Si", 0.8337, 0.0001, 0.0527], ["Si", 0.6658, 0.1662, 0.0523], ["Si", 0.8325, 0.4995, 0.0515], ["Si", 0.0001, 0.8329, 0.0524], ["Si", 0.9998, 0.3334, 0.0529], ["C", 0.1667, 0.5, 0.0656], ["C", 0.3333, 0.8333, 0.0656], ["C", 0.1667, 1.0, 0.0656], ["C", 0.3333, 0.3333, 0.0656], ["C", 0.5, 0.6667, 0.0656], ["C", 0.5, 0.1667, 0.0656], ["C", 0.6667, 0.5, 0.0656], ["C", 0.8333, 0.8333, 0.0656], ["C", 0.6667, 1.0, 0.0656], ["C", 0.8333, 0.3333, 0.0656], ["C", 0.0, 0.6667, 0.0656], ["C", 0.0, 0.1667, 0.0656], ["Si", 0.1667, 0.5, 0.1051], ["Si", 0.3333, 0.8333, 0.1051], ["Si", 0.1667, 1.0, 0.1051], ["Si", 0.3333, 0.3333, 0.1051], ["Si", 0.5, 0.6667, 0.1051], ["Si", 0.5, 0.1667, 0.1051], ["Si", 0.6667, 0.5, 0.1051], ["Si", 0.8333, 0.8333, 0.1051], ["Si", 0.6667, 1.0, 0.1051], ["Si", 0.8333, 0.3333, 0.1051], ["Si", 0.0, 0.6667, 0.1051], ["Si", 0.0, 0.1667, 0.1051], ["C", 0.1667, 0.6667, 0.1183], ["C", 0.3333, 0.0, 0.1183], ["C", 0.1667, 0.1667, 0.1183], ["C", 0.3333, 0.5, 0.1183], ["C", 0.5, 0.8333, 0.1183], ["C", 0.5, 0.3333, 0.1183], ["C", 0.6667, 0.6667, 0.1183], ["C", 0.8333, 0.0, 0.1183], ["C", 0.6667, 0.1667, 0.1183], ["C", 0.8333, 0.5, 0.1183], ["C", 0.0, 0.8333, 0.1183], ["C", 0.0, 0.3333, 0.1183], ["Si", 0.1667, 0.6667, 0.1577], ["Si", 0.3333, 0.0, 0.1577], ["Si", 0.1667, 0.1667, 0.1577], ["Si", 0.3333, 0.5, 0.1577], ["Si", 0.5, 0.8333, 0.1577], ["Si", 0.5, 0.3333, 0.1577], ["Si", 0.6667, 0.6667, 0.1577], ["Si", 0.8333, 0.0, 0.1577], ["Si", 0.6667, 0.1667, 0.1577], ["Si", 0.8333, 0.5, 0.1577], ["Si", 0.0, 0.8333, 0.1577], ["Si", 0.0, 0.3333, 0.1577], ["C", 1.0, 0.5, 0.1707], ["C", 0.1667, 0.8333, 0.1707], ["C", 0.0, 0.0, 0.1707], ["C", 0.1667, 0.3333, 0.1707], ["C", 0.3333, 0.6667, 0.1707], ["C", 0.3333, 0.1667, 0.1707], ["C", 0.5, 0.5, 0.1707], ["C", 0.6667, 0.8333, 0.1707], ["C", 0.5, 1.0, 0.1707], ["C", 0.6667, 0.3333, 0.1707], ["C", 0.8333, 0.6667, 0.1707], ["C", 0.8333, 0.1667, 0.1707], ["Si", 1.0, 0.5, 0.2102], ["Si", 0.1667, 0.8333, 0.2102], ["Si", 0.0, 0.0, 0.2102], ["Si", 0.1667, 0.3333, 0.2102], ["Si", 0.3333, 0.6667, 0.2102], ["Si", 0.3333, 0.1667, 0.2102], ["Si", 0.5, 0.5, 0.2102], ["Si", 0.6667, 0.8333, 0.2102], ["Si", 0.5, 1.0, 0.2102], ["Si", 0.6667, 0.3333, 0.2102], ["Si", 0.8333, 0.6667, 0.2102], ["Si", 0.8333, 0.1667, 0.2102], ["C", 0.1667, 0.6667, 0.2234], ["C", 0.3333, 0.0, 0.2234], ["C", 0.1667, 0.1667, 0.2234], ["C", 0.3333, 0.5, 0.2234], ["C", 0.5, 0.8333, 0.2234], ["C", 0.5, 0.3333, 0.2234], ["C", 0.6667, 0.6667, 0.2234], ["C", 0.8333, 0.0, 0.2234], ["C", 0.6667, 0.1667, 0.2234], ["C", 0.8333, 0.5, 0.2234], ["C", 0.0, 0.8333, 0.2234], ["C", 0.0, 0.3333, 0.2234], ["H", 0.1667, 0.6667, 0.2457], ["H", 0.3333, 0.0, 0.2457], ["H", 0.1667, 0.1667, 0.2457], ["H", 0.3333, 0.5, 0.2457], ["H", 0.5, 0.8333, 0.2457], ["H", 0.5, 0.3333, 0.2457], ["H", 0.6667, 0.6667, 0.2457], ["H", 0.8333, 0.0, 0.2457], ["H", 0.6667, 0.1667, 0.2457], ["H", 0.8333, 0.5, 0.2457], ["H", 0.0, 0.8333, 0.2457], ["H", 0.0, 0.3333, 0.2457], ["Nb", 0.3552, 0.9563, 0.7821], ["O", 0.8471, 0.6654, 0.6054], ["O", 0.6134, 0.201, 0.8448], ["N", 0.1684, 0.817, 0.6081], ["O", 0.168, 0.7841, 0.7799], ["Nb", 0.6656, 0.9976, 0.6353], ["O", 0.4894, 0.8506, 0.9166], ["O", 0.1839, 0.8482, 0.9652], ["O", 0.3239, 0.4854, 0.9235], ["Nb", 0.9777, 0.6525, 0.6303], ["O", 0.2202, 0.1852, 0.9183], ["O", 0.4486, 0.3419, 0.8419], ["O", 0.5574, 0.129, 0.7764], ["O", 0.8952, 0.8752, 0.7495], ["Nb", 0.3276, 0.8457, 0.6309], ["O", 0.0268, 0.3779, 0.9138], ["O", 0.6842, 0.3694, 0.7268], ["O", 0.2941, 0.9626, 0.9191], ["O", 0.3379, 0.4971, 0.65], ["O", 0.3131, 0.9456, 0.6662], ["N", 0.7521, 0.8899, 0.6513], ["O", 0.0636, 0.0866, 0.6732], ["N", 0.646, 0.3443, 0.6086], ["Nb", 0.9527, 0.943, 0.6468], ["O", 0.6123, 0.0876, 0.6616], ["O", 0.8309, 0.1677, 0.967], ["O", 0.519, 0.3936, 0.908], ["O", 0.0068, 0.5057, 0.6067], ["O", 0.8492, 0.5128, 0.9043], ["Nb", 0.8802, 0.6557, 0.8343], ["Nb", 0.2127, 0.2926, 0.6741], ["Nb", 0.4003, 0.3649, 0.9347], ["O", 0.1642, 0.3356, 0.9668], ["Nb", 0.4748, 0.8714, 0.7242], ["O", 0.6801, 0.7138, 0.9117], ["Nb", 0.1637, 0.0193, 0.9372], ["O", 0.6126, 0.3262, 0.6703], ["O", 0.4004, 0.2066, 0.713], ["Nb", 0.5166, 0.2526, 0.8189], ["N", 0.5053, 0.3381, 0.7792], ["Nb", 0.7188, 0.1636, 0.8735], ["N", 0.4854, 0.9762, 0.6087], ["Nb", 0.5166, 0.2206, 0.7447], ["O", 0.7524, 0.6861, 0.858], ["O", 0.6083, 0.5631, 0.6508], ["Nb", 0.8108, 0.8192, 0.9403], ["O", 0.1575, 0.3478, 0.6054], ["Nb", 0.7804, 0.4834, 0.6929], ["N", 0.5211, 0.0627, 0.7168], ["Nb", 0.736, 0.7583, 0.726], ["Nb", 0.553, 0.5618, 0.8473], ["O", 0.4954, 0.9778, 0.9645], ["N", 0.5641, 0.611, 0.8093], ["O", 0.4426, 0.854, 0.7626], ["O", 0.7903, 0.9849, 0.9187], ["Nb", 0.1544, 0.4712, 0.9414], ["Nb", 0.5319, 0.6634, 0.6345], ["O", 0.6381, 0.2985, 0.9647], ["Nb", 0.6042, 0.8148, 0.8897], ["O", 0.8424, 0.6003, 0.7645], ["O", 0.3553, 0.2103, 0.6066], ["Nb", 0.1328, 0.7445, 0.6946], ["Nb", 0.6878, 0.0387, 0.9433], ["O", 0.5976, 0.6191, 0.749], ["O", 0.9787, 0.5511, 0.7018], ["O", 0.7988, 0.1358, 0.608], ["O", 0.9938, 0.8873, 0.9189], ["O", 0.4989, 0.4904, 0.9662], ["N", 0.6936, 0.981, 0.8658], ["O", 0.3186, 0.1697, 0.9651], ["O", 0.0835, 0.8119, 0.7262], ["N", 0.0118, 0.6343, 0.8543], ["O", 0.6663, 0.1471, 0.9108], ["N", 0.295, 0.7454, 0.707], ["O", 0.2433, 0.3488, 0.7078], ["O", 0.0049, 0.9945, 0.9658], ["O", 0.1529, 0.6524, 0.652], ["N", 0.7717, 0.6497, 0.6998], ["O", 0.6367, 0.8493, 0.7127], ["O", 0.4955, 0.5059, 0.6046], ["Nb", 0.5159, 0.3569, 0.6302], ["O", 0.0112, 0.7981, 0.6588], ["N", 0.0617, 0.3374, 0.6606], ["Nb", 0.1517, 0.4703, 0.6345], ["O", 0.726, 0.4772, 0.8174], ["O", 0.4773, 0.7995, 0.6504], ["N", 0.9998, 0.9931, 0.6103], ["O", 0.9559, 0.7973, 0.8049], ["Nb", 0.9912, 0.5139, 0.8884], ["Nb", 0.9982, 0.7813, 0.7654], ["O", 0.3596, 0.0609, 0.8156], ["O", 0.6347, 0.8116, 0.6045], ["N", 0.684, 0.8638, 0.9642], ["Nb", 0.3162, 0.8208, 0.937], ["O", 0.0244, 0.4963, 0.9663], ["O", 0.3322, 0.6655, 0.6067], ["O", 0.3032, 0.0502, 0.758], ["N", 0.4761, 0.6588, 0.8659], ["O", 0.3582, 0.2276, 0.6604], ["Nb", 0.4618, 0.1346, 0.6817], ["O", 0.8993, 0.3281, 0.8672], ["Nb", 0.6346, 0.5373, 0.7822], ["O", 0.1771, 0.6567, 0.9165], ["O", 0.8256, 0.69, 0.9653], ["O", 0.8546, 0.5097, 0.6541], ["O", 0.3157, 0.672, 0.9651]]}, "definitions": "The barrier for holes is the channel's valence edge less the insulator's, and that for electrons is the insulator's conduction edge less the channel's. By our own rule, the glass's valence edge passes over one filled level for every 20 anions, which in oxides usually puts it 0.2 to 0.7 eV under the highest, and with nitrogen can put it further. Its conduction edge passes over up to as many empty levels that are spread over fewer than ten atoms.", "run_times": ["r²SCAN and HSE06 on the channel's crystal (8 atoms): 8 s on 16 vCPUs (Intel Xeon).", "melt, quench and vibrations of the glass with PET-MAD, 6 runs (101 atoms): 862 to 1,415 s each on 4 vCPUs (AMD EPYC, Intel Xeon).", "r²SCAN relaxation of the glass in the DFT code, 6 runs (101 atoms): 266 to 658 s each on 16 vCPUs (AMD EPYC).", "levels of the glass in the DFT code, once with HSE06 and twice with dielectric-dependent PBE0, 6 runs (101 atoms): 251 to 495 s each on 16 vCPUs (AMD EPYC, Intel Xeon).", "melt and quench of the insulator on the channel with PET-MAD, 10 runs (274 atoms): 786 to 1,863 s each on 16 vCPUs (AMD EPYC, Intel Xeon).", "r²SCAN relaxation of the stack in the DFT code, 10 runs (370 atoms): 234 to 941 s each on 16 vCPUs (AMD EPYC, Intel Xeon)."]}